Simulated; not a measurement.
{"formula": "Sr4Al6O12Se", "space_group": "I-43m", "property": "spin–orbit splittings at the band edges", "method": {"name": "r²SCAN with spin–orbit coupling", "program": "dft", "known_error": "In our tests on 11 semiconductors with no atom heavier than tellurium, r²SCAN's split-off energies were typically 5% under the measured ones (in Carrier and Wei, arXiv:cond-mat/0403409), while its gaps are usually too narrow, and its spin splittings have had only one test against measurement (Sakano et al., arXiv:1205.3005)."}, "notes": ["The bands, and so the gap, were made self-consistent with spin–orbit coupling, with no atom moved.", "The remaining notes are on the crystal's structure and ground state.", "The gap in r²SCAN is typically 20 to 30% too narrow, by our tests."], "values": {"r²SCAN_gap_without_the_coupling_eV": 3.52, "r²SCAN_gap_with_the_coupling_eV": 3.43, "valence_top_at": "Γ", "conduction_bottom_at": "Γ", "valence_split_off_energy_eV": 0.26, "valence_spin_splitting_meV": 0, "conduction_spin_splitting_meV": 0, "conduction_spin_splitting_coefficient_α_eV_Å": "under 0.05"}, "structure": {"cell": {"a": 9.319}, "sites": [["Sr", "8c", 0.1921, 0.1921, 0.1921], ["Al", "12d", 0.25, 0.5, 0], ["O", "24g", 0.1537, 0.1537, 0.453], ["Se", "2a", 0, 0, 0]], "relaxed_in": "r²SCAN", "starting_structure": "a calculated one from the Materials Project"}, "ground_state": {"method": "r²SCAN", "program": "dft", "energy_above_hull_meV_per_atom": 2, "magnetic_order": "none"}, "notes_on_the_results": {"notes": ["Without the coupling, the valence edge at N has three levels within 101 meV. With it, the second pair of levels there lies 59 meV lower than the first, and the third 303 meV lower. That fits one threefold level which the crystal field has split, with a split-off energy of 263 meV, though the levels' orbitals weren't examined.", "Without the coupling, the conduction edge isn't a threefold level that lies clear of the other bands, so it gets no split-off energy.", "Spins at the valence edge: the band's two branches lie within 1 meV of each other. At Γ the level is fourfold, or nearly, so no one linear coefficient describes it.", "Spins at the conduction edge: the band's two branches lie within 1 meV of each other. Near Γ they have no splitting that is linear in k, or one with a coefficient under 0.05 eV Å."]}, "run_times": {"this_property": ["r²SCAN+SOC single point with band energies (23 atoms, 3×3×3 k-mesh, with a search for the band edges over many further k-points): 49 s on 16 vCPUs (AMD EPYC)."]}}